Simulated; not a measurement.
{"formula": "CuAg4In", "space_group": "P4/mmm", "property": "relaxed structure and formation energy", "method": {"name": "r²SCAN", "program": "dft", "known_error": "On alloys and other crystals with few anions or none in our tests, it missed measured formation enthalpies by 0.05 eV per atom and volumes by 1.5% on average. Its competing phases and elements may have used any of our builds. Put on one zero, their energies agreed within 0.13 meV per atom in nine of ten, but about one magnetic run in fifty ended in another state."}, "notes": ["The hull is built from a list of measured and predicted phases of these elements, in the same method. Most of those were relaxed by a learned potential and then loosely by DFT, which in a few left the potential's cell as it was.", "In our tests the cohesive energies of 22 transition metals missed by 0.4 eV per atom on average, and a compound carries its elements' errors in proportion.", "The states at the Fermi level are averaged over about 0.1 eV.", "A label such as Ag1 counts that element's sites, in the structure's order.", "The formation energy is relative to fcc Cu, fcc Ag and tetragonal In.", "Our list of phases has no other structure of this formula, so none was compared."], "caution": "Some of these results are doubtful; see the notes after them.", "values": {"formation_energy_eV_per_atom": 0.044, "energy_above_hull_meV_per_atom": 82, "cohesive_energy_eV_per_atom": 2.92, "band_gap_eV": 0.0, "states_at_fermi_level_per_eV_per_atom": 0.29, "unenhanced_sommerfeld_coefficient_mJ_per_K2_per_mol_of_atoms": 0.68, "density_g_per_cm3": 9.8, "volume_Å3_per_atom": 17.22, "magnetic_order": "none", "dimensions_of_bonding": 3, "is_polar": false, "nearest_neighbours_Å": {"Cu–Ag": 2.66, "Ag–Ag": 2.89, "In–In": 3.01}, "neighbours": {"Cu": "8 Ag at 2.66 Å and 4 Cu at 3.01 Å [distorted cuboctahedron]", "Ag1": "8 Ag (4 at 2.89 and 4 at 3.01 Å) and 4 In at 3.02 Å [cuboctahedron]", "Ag2": "4 Cu at 2.66 Å and 9 Ag (4 at 2.89, 4 at 3.01 and 1 at 3.19 Å)", "In": "4 In at 3.01 Å and 8 Ag at 3.02 Å [cuboctahedron]"}, "lowest_mixture_of_other_formulas": [{"formula": "Ag5In", "space_group": "C2/m", "share_of_atoms": 0.5, "formation_energy_eV_per_atom": -0.04, "structure_is_from": "Alexandria"}, {"formula": "Ag3In", "space_group": "Pmmn", "share_of_atoms": 0.333, "formation_energy_eV_per_atom": -0.054, "structure_is_by_analogy": true}, {"formula": "Cu", "share_of_atoms": 0.167}], "energy_above_that_mixture_meV_per_atom": 82}, "structure": {"cell": {"a": 3.009, "c": 11.413}, "sites": [["Cu", "1a", 0, 0, 0], ["Ag", "2g", 0, 0, 0.3116], ["Ag", "2h", 0.5, 0.5, 0.1398], ["In", "1d", 0.5, 0.5, 0.5]], "relaxed_in": "r²SCAN", "before_relaxation": {"source": "a calculated one from the Alexandria database", "space_group": "P4/mmm", "cell": {"a": 3.282, "c": 10.048}, "sites": [["Cu", "1a", 0, 0, 0], ["Ag", "2g", 0, 0, 0.3122], ["Ag", "2h", 0.5, 0.5, 0.1422], ["In", "1d", 0.5, 0.5, 0.5]]}}, "notes_on_the_results": {"notes": ["DFT reaches this structure both by itself and after a learned potential has taken the relaxation's first steps. No distortion of lower symmetry was looked for, except any that an order of spins or orbitals brings, so the crystal may be unstable against one.", "The crystal's relaxation moved far from the starting structure.", "No lower state came from starting with parallel spins."]}, "run_times": {"relaxation_and_ground_state": ["The learned potential PET-MAD, first guess at the structure, which DFT may not use (6 atoms): 10 s on 4 vCPUs (Intel Xeon).", "r²SCAN single point, 6 runs (6 atoms): from 8 s (288 k-points, spin-polarised, light settings) to 19 s (768 k-points) on 4 vCPUs (Intel Xeon), summing to 82 s.", "r²SCAN relaxation, 3 runs (6 atoms): from 13 s (243 k-points, 2 steps) to 26 s (392 k-points, 6 steps) on 4 vCPUs (Intel Xeon), summing to 56 s.", "r²SCAN relaxation (6 atoms, 768 k-points, 5 steps): 5 s on 16 vCPUs (AMD EPYC).", "r²SCAN single point with band energies (6 atoms, 486 k-points, bands at 207 k-points): 18 s on 4 vCPUs (Intel Xeon).", "Together these used 12 vCPU-minutes."]}}